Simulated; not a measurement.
{"series": "La in conducting nitrides, between the sites", "what_changes": "the host", "about": "These values are gathered from the members' own records, and the series may have further members that aren't given here. A pair of members is compared in the methods that have both. The methods disagree on it if two put it in opposite orders, each by more than any stated margin, and it's otherwise too close to tell if one is within that margin. Signs are counted likewise. A percentage is null where the mean size is within the margin. Agreement between methods doesn't show that they're right.", "quantities": [{"quantity": "the solution energy from the guest's element, in eV", "methods_and_checks": ["Calculated in the DFT code at 0 K, at r²SCAN's structures, which began from a learned potential's search. The other methods are single points. These solution energies haven't been checked against measurements."], "members": [{"member": "Ta₄N₅", "note": "In its lowest form the guest has taken a host atom's site, and pushed that atom out.", "r²SCAN": 2.59, "PBEsol": 2.52, "RPBE": 2.63, "optB86b-vdW": 2.38}, {"member": "Ta₅N₆", "note": "Its own record lists a doubt.", "r²SCAN": 2.44, "PBEsol": 2.18, "RPBE": 2.49, "optB86b-vdW": 2.05}, {"member": "NbO-type WN", "note": "Its own record lists a doubt.", "r²SCAN": 3.71, "PBEsol": 3.22, "RPBE": 3.83, "optB86b-vdW": 3.19}], "agreement": {"margin": 0.05, "all methods": {"on_each_member's_sign": {"agree": 3, "disagree": 0}, "on_each_pair's_order": {"agree": 3, "disagree": 0}}, "PBEsol against r²SCAN": {"on_each_member's_sign": {"agree": 3, "disagree": 0}, "on_each_pair's_order": {"agree": 3, "disagree": 0}, "mean_difference": -0.273, "mean_absolute_difference_as_percent_of_the_mean_size": 9.4, "mean_absolute_difference_in_changes_between_members_as_percent_of_their_mean_size": 33.1}, "RPBE against r²SCAN": {"on_each_member's_sign": {"agree": 3, "disagree": 0}, "on_each_pair's_order": {"agree": 3, "disagree": 0}, "mean_difference": 0.07, "mean_absolute_difference_as_percent_of_the_mean_size": 2.4, "mean_absolute_difference_in_changes_between_members_as_percent_of_their_mean_size": 6.3}, "optB86b-vdW against r²SCAN": {"on_each_member's_sign": {"agree": 3, "disagree": 0}, "on_each_pair's_order": {"agree": 3, "disagree": 0}, "mean_difference": -0.373, "mean_absolute_difference_as_percent_of_the_mean_size": 12.8, "mean_absolute_difference_in_changes_between_members_as_percent_of_their_mean_size": 24.4}}}, {"quantity": "the migration barrier as an interstitial, along the easiest direction, in eV"}]}